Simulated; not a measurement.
{"formula": "Pt3AgB", "space_group": "P-6m2", "property": "relaxed structure and formation energy", "method": {"name": "r²SCAN", "program": "our DFT code", "known_error": "On alloys and other crystals with few anions or none in our tests, it missed measured formation enthalpies by 0.05 eV per atom and volumes by 1.5% on average. Its competing phases and elements may have used any of our builds. Put on one zero, their energies agreed within 0.13 meV per atom in nine of ten, but about one magnetic run in fifty ended in another state."}, "notes": ["The values with spin–orbit coupling rest on a further run, with no atom moved. All the others leave it out. In our tests on six compounds, our DFT code and VASP differed by 0.01 eV per atom on average in the coupling's effect on the formation energy.", "The hull is built from a list of measured and predicted phases of these elements, in the same method. Most of those were relaxed by a learned potential and then loosely by DFT, which in a few left the potential's cell as it was.", "In our tests the cohesive energies of 22 transition metals missed by 0.4 eV per atom on average, and a compound carries its elements' errors in proportion.", "The states at the Fermi level are averaged over about 0.1 eV.", "The formation energy is relative to fcc Pt, fcc Ag and α-rhombohedral B."], "values": {"formation_energy_eV_per_atom": -0.246, "energy_above_hull_meV_per_atom": 12, "cohesive_energy_eV_per_atom": 5.47, "band_gap_eV": 0.0, "states_at_fermi_level_per_eV_per_atom": 0.31, "unenhanced_sommerfeld_coefficient_mJ_per_K2_per_mol_of_atoms": 0.74, "density_g_per_cm3": 16.03, "volume_Å3_per_atom": 14.58, "magnetic_order": "none", "formation_energy_with_spin_orbit_eV_per_atom": -0.218, "band_gap_with_spin_orbit_eV": 0.0, "states_at_fermi_level_with_spin_orbit_per_eV_per_atom": 0.32, "dimensions_of_bonding": 3, "is_polar": false, "nearest_neighbours_Å": {"Pt–B": 2.15, "Ag–Ag": 2.8}, "neighbours": {"Pt": "2 B at 2.15 Å (81° apart), 6 Pt (2 at 2.67, 2 at 2.80 and 2 at 2.82 Å) and 4 Ag at 3.08 Å", "Ag": "2 Ag at 2.80 Å and 12 Pt at 3.08 Å", "B": "6 Pt at 2.15 Å [BPt₆ trigonal prism]"}, "lowest_mixture_of_other_formulas": [{"formula": "Pt2B", "space_group": "Pnnm", "share_of_atoms": 0.6, "formation_energy_eV_per_atom": -0.285, "structure_is_by_analogy": true}, {"formula": "PtAg", "space_group": "R-3m", "share_of_atoms": 0.4, "formation_energy_eV_per_atom": -0.082, "structure_is_from": "the Materials Project"}], "energy_above_that_mixture_meV_per_atom": -42}, "structure": {"cell": {"a": 5.483, "c": 2.8}, "sites": [["Pt", "3j", 0.5045, 0.4955, 0], ["Ag", "1b", 0, 0, 0.5], ["B", "1d", "1/3", "2/3", 0.5]], "relaxed_in": "r²SCAN", "before_relaxation": {"source": "a calculated one from the Alexandria database", "space_group": "C2", "cell": {"a": 5.563, "b": 9.626, "c": 2.812, "beta": 100.75}, "sites": [["Pt", "2a", 0, 0, 0], ["Pt", "4c", 0.2359, 0.7565, 0.9152], ["Ag", "2b", 0, 0.4956, 0.5], ["B", "2b", 0, 0.1713, 0.5]]}}, "notes_on_the_results": {"notes": ["DFT reaches this structure both by itself and after a learned potential has taken the relaxation's first steps. No distortion of lower symmetry was looked for, except any that an order of spins or orbitals brings, so the crystal may be unstable against one.", "The crystal's relaxation began in space group C2 with 5 atoms in the primitive cell, and ended within 0.03 Å of the higher symmetry of space group P-6m2.", "The crystal lies 12 meV per atom above another structure of this formula, one from OQMD in space group C2/m. That structure has a formation energy of −0.258 eV per atom and 14.5 Å³ per atom, and is listed with 10 atoms in its primitive cell. On its own mesh of k-points, that structure's gap is zero in r²SCAN.", "No lower state came from starting with parallel spins."]}, "run_times": {"relaxation_and_ground_state": ["The learned potential PET-MAD, first guess at the structure, which DFT may not use (5 atoms): 16 s on 4 vCPUs (AMD EPYC).", "Our DFT code, r²SCAN single point, 5 runs (5 atoms): from 18 s (128 k-points, spin-polarised) to 34 s (448 k-points, spin-polarised, light settings) on 4 vCPUs (Intel Xeon), summing to 2.0 min.", "Our DFT code, r²SCAN relaxation, 5 runs (5 atoms): from 12 s (540 k-points, 8 steps) to 24 s (528 k-points, 14 steps) on 16 vCPUs (Intel Xeon), summing to 88 s.", "Our DFT code, r²SCAN relaxation (5 atoms, 225 k-points, 5 steps): 25 s on 4 vCPUs (Intel Xeon).", "Our DFT code, r²SCAN single point with band energies (5 atoms, 648 k-points, bands at 453 k-points): 49 s on 4 vCPUs (Intel Xeon).", "Our DFT code, r²SCAN single point with density of states (5 atoms, 297 k-points, 2,376-point k-mesh for the density of states): 31 s on 4 vCPUs (Intel Xeon).", "Our DFT code, r²SCAN+SOC single point with density of states (5 atoms, 297 k-points, 2,376-point k-mesh for the density of states): 14 s on 16 vCPUs (Intel Xeon).", "Together these used 43 vCPU-minutes."]}}